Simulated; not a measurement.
{"formula": "TeSe5", "space_group": "C2", "property": "refractive index and optical absorption", "method": {"name": "r²SCAN+rVV10 by independent particles, moved to HSE06's gap, without excitons, local fields, phonons or spin–orbit coupling", "program": "dft", "known_error": "In our tests on 54 crystals with direct gaps over 1.2 eV, it missed the refractive index measured below the gap by 3% on average, while Abbe numbers were about a quarter too high, and absorption near the edge was often only half the measured."}, "notes": ["Local fields would lower the index and the absorption most for light polarised perpendicular to its chains. If p, d or f levels of Te form a band edge, spin–orbit coupling mixes them, which can shrink the spread between polarisations.", "The onsets share the error of HSE06's gap. In our tests on 150 semiconductors to which it gave 1 to 4 eV, HSE06 missed the measured gap by 0.3 eV on average, and was up to about 1 eV too narrow in ionic ones.", "Coordinates of k are in the reciprocal axes of the conventional cell.", "The remaining notes are on the crystal's structure and ground state.", "Without spin–orbit coupling, a narrow gap in r²SCAN+rVV10 of a compound of Sb, Te, Hg or Tl can be too wide as well as too narrow."], "caution": "Some of these results are doubtful; see the notes after them.", "structure": {"cell": {"a": 7.541, "b": 4.278, "c": 10.382, "beta": 90.66}, "sites": [["Te", "2a", 0, 0, 0], ["Se", "2b", 0, 0.9516, 0.5], ["Se", "4c", 0.1146, 0.6126, 0.3391], ["Se", "4c", 0.1149, 0.6164, 0.824]], "relaxed_in": "r²SCAN+rVV10", "starting_structure": "a calculated one, made by putting other elements into a structure from the Materials Project or the Crystallography Open Database and relaxing it with the learned potential PET-OMat"}, "values": {"refractive_index_at_long_wavelengths": 3.5, "electronic_permittivity": 12.2, "refractive_index_at_589_nm": 4.46, "refractive_index_at_589_nm_by_polarisation": {"along a": 3.93, "along b": 4.03, "along c": 5.28}, "birefringence_at_long_wavelengths": 0.674, "birefringence_at_589_nm": 1.349, "abbe_number": null, "onset_of_direct_absorption_at_1_per_μm_eV": 1.5, "onset_above_band_gap_eV": 0.12, "onset_of_direct_absorption_at_10_per_μm_eV": 1.93, "direct_absorption_at_589_nm_per_μm": 27, "efficiency_of_an_ideal_solar_cell_0.5_μm_thick_by_direct_absorption_percent": 28.2}, "ground_state": {"method": "r²SCAN+rVV10", "program": "dft", "energy_above_hull_meV_per_atom": 1, "magnetic_order": "none"}, "notes_on_the_results": {"notes": ["Every transition is moved up by 0.47 eV, which makes the least direct gap 1.50 eV, as in HSE06. The band gap in HSE06 is 1.37 eV, and without phonons nothing is absorbed between the two.", "The transition across r²SCAN+rVV10's least direct gap, at a point near k = (0.97, 0.34, −0.02), is allowed: its Kane energy 2|p|²/m is 1.5 eV, as a mean over polarisations. Another strong transition lies only 0.11 eV higher, and isn't counted.", "Some polarisation reaches 1 per μm at 1.50 eV, and at 1.68 eV all of them do, a spread of 0.19 eV.", "Up to 8 eV, the mean ε₂, smoothed, has a peak of 26 at 3.3 eV.", "Light of 589 nm lies above the direct gap, so the index there is the real part of a complex one, which we haven't tested and which can change fast with the wavelength. The mean index rises by 0.0032 from 656 to 486 nm, for an Abbe number of 1063.7, which doesn't count, since the crystal absorbs at or near those wavelengths.", "Sunlight (AM1.5G) offers 33.9 mA/cm² above the band gap of 1.37 eV, of which a film 500 nm thick on a mirror, with no reflection at its front, absorbs 28.6. With only the radiative loss of a perfect absorber with that gap, a film's efficiency would be 28.2%.", "Spin–orbit coupling, which is left out, narrows the least direct gap by 0.14 eV, and may move the onsets by as much.", "The remaining notes are on the crystal's structure and ground state.", "The crystal's relaxation began in space group P1 with 6 atoms in the primitive cell, and ended within 0.03 Å of the higher symmetry of space group C2."]}, "run_times": {"this_property": ["HSE06 single point with band energies (6 atoms, 96 k-points, bands at 6 k-points): 2.3 min on 16 vCPUs (AMD EPYC).", "r²SCAN+rVV10 single point with independent-particle optics, 2 runs (6 atoms, 140 k-points): 40 s (1 k-point for the optics, 10 empty bands) and 11 min (31 empty bands) on 4 vCPUs (AMD EPYC).", "Together these used 85 vCPU-minutes."]}}